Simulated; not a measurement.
{"formula": "K2MgV2O7", "space_group": "P4_2/mnm", "property": "Bader charges", "method": {"name": "r²SCAN, with Bader's analysis of the density", "program": "our DFT code", "known_error": "In our tests on over 100 crystals, our DFT code's and VASP's mean charges of an element differed by 0.01 e in the median, and by about 0.3 e at most, in perchlorates, where our DFT code's match a calculation with all the electrons."}, "notes": ["Sites are numbered by element in the order of the structure's list, and are given only where an element's atoms differ by 0.05 e or more.", "A Bader charge is not an oxidation state: in a salt it's usually smaller, and in an alloy it also counts how the atoms share the space.", "Our own script averages the atoms' charges, and gives any maximum of the density on a bond between two like atoms of a non-metal or metalloid to those atoms.", "The remaining notes are on the crystal's structure and ground state.", "In a chromate or an alkali metal's vanadate, the gap in r²SCAN can be too wide, as four were by 15 to 23% in our tests."], "values": {"mean_charges_e": {"K": 0.88, "Mg": 1.76, "V": 2.25, "O": -1.15}, "charges_of_unlike_sites_e": {"O1": -1.17, "O2": -1.03, "O3": -1.2}, "mean_basin_volumes_Å3": {"K": 19.9, "Mg": 5.3, "V": 7.7, "O": 19.2}}, "structure": {"cell": {"a": 8.368, "c": 11.354}, "sites": [["K", "4f", 0.1459, 0.1459, 0], ["K", "4g", 0.3189, 0.6811, 0], ["Mg", "4d", 0, 0.5, 0.25], ["V", "8j", 0.3579, 0.3579, 0.2114], ["O", "4e", 0, 0, 0.3457], ["O", "8j", 0.359, 0.359, 0.3565], ["O", "16k", 0.0891, 0.676, 0.3433]], "relaxed_in": "r²SCAN", "starting_structure": "a measured one from the Crystallography Open Database"}, "ground_state": {"method": "r²SCAN", "program": "our DFT code", "energy_above_hull_meV_per_atom": 0, "magnetic_order": "none"}, "notes_on_the_results": {"notes": ["The basins leave out 2% of the cell, where the density is under 0.001 electrons per bohr³."]}, "run_times": {"this_property": ["Our DFT code, r²SCAN single point with Bader charges (48 atoms, 64 k-points): 29 s on 16 vCPUs (AMD EPYC)."]}}